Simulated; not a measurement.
{"formula": "YRh3O6", "space_group": "Cmmm", "property": "electric field gradients and quadrupole couplings", "method": {"name": "r²SCAN", "program": "dft", "known_error": "In our tests on 74 crystals, none a known magnet or with a U, 83 quadrupole couplings lay typically 10% from the measured ones, but small ones can be far off, and in four salts with nearly degenerate d orbitals Fe's Mössbauer splittings were mostly 1.6 to 3 times too large."}, "notes": ["The gradients are for atoms at rest. Vzz is the tensor's principal value of largest size. A coupling is the size of eQVzz/h, for the isotope's tabulated quadrupole moment Q (Stone, IAEA, INDC(NDS)-0833, 2021). A site's number counts its element's sites in the structure's order.", "The remaining notes are on the crystal's structure and ground state.", "Without a U, r²SCAN can turn an insulating oxide or halide with moments into a metal.", "r²SCAN can give a metal moments that are too large, or that the real one lacks, and can choose the wrong order."], "caution": "Some of these results are doubtful; see the notes after them.", "values": {"sites": {"Y": {"Vzz_1e21_V_per_m2": 13.3, "asymmetry": 0.61}, "Rh1": {"Vzz_1e21_V_per_m2": -4.99, "asymmetry": 0.0}, "Rh2": {"Vzz_1e21_V_per_m2": 5.62, "asymmetry": 0.6}, "O1": {"Vzz_1e21_V_per_m2": -8.69, "asymmetry": 0.79, "Vzz_axis": "along c", "isotope": "17O", "quadrupole_coupling_size_MHz": 5.38, "highest_NQR_line_MHz": 1.47}, "O2": {"Vzz_1e21_V_per_m2": -7.18, "asymmetry": 0.21, "Vzz_axis": "at 75° to its shortest bond (to Rh)", "isotope": "17O", "quadrupole_coupling_size_MHz": 4.45, "highest_NQR_line_MHz": 1.32}}}, "structure": {"cell": {"a": 7.114, "b": 10.032, "c": 3.256}, "sites": [["Y", "2a", 0, 0, 0], ["Rh", "2b", 0.5, 0, 0], ["Rh", "4f", 0.25, 0.25, 0.5], ["O", "4j", 0, 0.1547, 0.5], ["O", "8p", 0.2021, 0.3685, 0]], "relaxed_in": "r²SCAN", "starting_structure": "a calculated one from the Alexandria database"}, "ground_state": {"method": "r²SCAN", "program": "dft", "energy_above_hull_meV_per_atom": 40, "magnetic_order": "antiferromagnetic"}, "notes_on_the_results": {"notes": ["By Löwdin's projections, O1's p orbital along the axis of Vzz holds 1.77 electrons, and the two across it 1.59 each on average; O2's p orbital along the axis of Vzz holds 1.74 electrons, and the two across it 1.58 each on average. These counts move charge from anions to cations, so they compare only between sites with like neighbours, and to about 0.03 electron. In our tests an imbalance of under 0.2 electron followed the gradient poorly.", "At Y, Rh1 and Rh2, a coarser mesh of k-points may change the gradient by up to a quarter, or by 0.04 × 10²¹ V/m² where it is small.", "The gradients are those of the magnetic state, whose order, uneven filling of the orbitals or slight distortion can give a site a gradient or an asymmetry that the structure's symmetry forbids. Where it makes a site's atoms differ, the largest is given. Vzz runs from −8.69 to −8.19 at O1 and from +4.90 to +5.62 at Rh2. An NQR line leaves out the hyperfine field of that order, which would split it.", "The remaining notes are on the crystal's structure and ground state.", "A non-collinear magnetic order, of which none was calculated, is likely to be lower.", "In its magnetic order, a distortion shifts atoms by up to 0.03 Å, which is averaged out in the structure that is given.", "The ground state leaves out spin–orbit coupling, which is strong on Rh, and can change or remove the moments, and with them the order and any gap."]}, "run_times": {"this_property": ["r²SCAN single point with electric field gradients, 2 runs (40 atoms, spin-polarised): 63 s (144 k-points) and 96 s (288 k-points) on 16 vCPUs (AMD EPYC).", "r²SCAN single point (40 atoms, 192 k-points, spin-polarised): 77 s on 16 vCPUs (AMD EPYC).", "Together these used 63 vCPU-minutes."]}}